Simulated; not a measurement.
{"formula": "ScV2Ga4", "space_group": "I4/mmm", "property": "orbital make-up of the electronic states", "method": {"name": "r²SCAN, with Löwdin's projections of the states", "program": "our DFT code", "known_error": "In our tests on 61 crystals, our DFT code and VASP agreed within 0.05 eV on a centre and 1 point on a share nine times in ten, but another choice of orbitals often changes a share by 10 to 60% of itself, and typically moves a centre by 0.1 eV, or by 0.3 for an early metal's d and 0.7 for a metal's p."}, "notes": ["Our DFT code projects the states on free atoms' orbitals, made orthogonal by Löwdin's method, and our own script averages over energy, so counts and shares are approximate.", "A shell's centre is the mean energy of the middle 80% of its filled states, over all its element's atoms, and its marks are the means around their 10% and 90% points. Its count includes its share of the bonds, so a formally empty shell has one too.", "Energies are from the Fermi level, and states are counted down to −17 eV. A shell may have gaps between its marks, so its centre is a mean and needn't be a level. Weight in a distant band can pull a mark far out, and the centre too.", "Densities of states are of both spins, and are converged to about 5%, except beside narrow peaks and in dips. Those at the Fermi level are averaged over about 0.1 eV, so beside a steep edge they take in its tail.", "The rest of the states lies in shells that aren't named, such as most elements' outer s, or in no orbital, as between the atoms. Most metals' empty p shells aren't projected on, so their neighbours' counts and shares take in part of that weight.", "The d shell of Sc is wide enough to take in part of the neighbours' states, so its weight in the filled states and at the Fermi level can be too high."], "caution": "The crystal's structure or ground state is in some doubt; see the notes after the results.", "structure": {"cell": {"a": 6.468, "c": 5.24}, "sites": [["Sc", "2a", 0, 0, 0], ["V", "4d", 0, 0.5, 0.25], ["Ga", "8h", 0.3011, 0.3011, 0]], "relaxed_in": "r²SCAN", "starting_structure": "a calculated one from the Materials Project"}, "values": {"filled_shells": {"Sc 3d": {"electrons_per_atom": 1.9, "centre_eV": -1.91, "lower_mark_eV": -6.4, "upper_mark_eV": -0.2}, "V 3d": {"electrons_per_atom": 4.0, "centre_eV": -1.66, "lower_mark_eV": -4.1, "upper_mark_eV": -0.5}, "Ga 4s": {"electrons_per_atom": 1.1, "centre_eV": -7.14, "lower_mark_eV": -10.0, "upper_mark_eV": -3.1}, "Ga 4p": {"electrons_per_atom": 2.4, "centre_eV": -3.54, "lower_mark_eV": -8.1, "upper_mark_eV": -1.1}}, "states_at_the_fermi_level_per_eV_per_atom": 0.42, "mean_states_per_eV_per_atom_in_ranges_from_the_fermi_level": {"−1.5 to 0 eV": 0.69, "−0.3 to 0 eV": 0.41, "0 to 0.3 eV": 0.35, "0 to 1.5 eV": 0.55}, "shares_at_the_fermi_level_percent": {"V 3d": 42, "Sc 3d": 31, "Ga 4p": 20, "Ga 4s": 3, "the rest": 4}, "states_at_the_fermi_level_per_eV_per_atom_of_its_element": {"Sc 3d": 0.9, "V 3d": 0.62, "Ga 4s": 0.02, "Ga 4p": 0.15}}, "ground_state": {"method": "r²SCAN", "program": "our DFT code", "energy_above_hull_meV_per_atom": 0, "magnetic_order": "antiferromagnetic"}, "notes_on_the_results": {"notes": ["Within 1.5 eV of the Fermi level the density of states, per eV and atom and averaged over about 0.1 eV, is highest (1.09) at −1.30 eV. It stays above half of that from −1.63 to −0.73 eV. Within 1.5 eV of the Fermi level it is lowest (0.19) at +0.40 eV.", "The remaining notes are on the crystal's structure and ground state.", "Only some starts reach its moments, and DFT often gives such a metal moments that the real one lacks, so this one's may not be real."]}, "run_times": {"this_property": ["Our DFT code, r²SCAN single point with density of states (14 atoms, 252 k-points, 1,300-point k-mesh for the density of states, spin-polarised): 44 s on 16 vCPUs (AMD EPYC)."]}}